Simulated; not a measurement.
{"molecule": "SbFCl", "what": "The cross section and rate for the ionisation of chlorofluoroantimony by electrons, with its polarisability, in the gas", "formula": "ClFSb", "about": "Each species is calculated as one molecule in vacuum, in its lowest form found. Molecules are chosen to fill series, and some have never been made.", "series": ["The ions of MFCl, in the gas", "The ions of SbClX, in the gas", "The ions of SbFX, in the gas", "The ions of SbFₙCl, in the gas", "The ions of SbF₂₋ₙClₙ, in the gas", "The ions of SbFClₙ, in the gas"], "method": {"structure": "The lowest form found of the neutral, a doublet, from starts that the learned potential OrbMol-v2 proposed. It was relaxed in ωB97X-D3(BJ), in PySCF.", "cross_section": "The binary-encounter-Bethe (BEB) model of Kim and Rudd (Phys. Rev. A 50, 3954), a formula with no fitted constant, on the binding and kinetic energies of Hartree–Fock orbitals from PySCF 2.15.1. Those are in def2-TZVP. The level with the largest share (92%) of the orbital that ωB97X-D3(BJ)'s ion lacks is moved to ωB97M-V's vertical ionisation energy, as is any that lies above that, and the others keep Hartree–Fock's energies, which are often too deep. The rates depend strongly on those levels, so they're rougher than the peak. It's the total over all the ions that a collision gives, but leaves out excitation followed by autoionisation. Orbitals of like energies are listed together. Atoms beyond Ne have that basis uncontracted, and SBKJC core potentials, after Huo and Kim (Chem. Phys. Lett. 319, 576). Ionisation from those cores is left out.", "on_G₀W₀'s_levels": "The same sum, on ωB97X-D3(BJ)'s orbitals in that basis, with their binding energies from PySCF's G₀W₀ (density-fitted, by analytic continuation), and with no level moved. Each estimates a band of the photoelectron spectrum, without spin–orbit coupling, though beyond about 20 eV a real band often breaks up into satellites. Levels that DFT puts deeper than 40 eV only keep DFT's energies, and are marked so. A level's make-up is Löwdin's, in the free atoms' orbitals. Each spin has levels of its own, which only roughly stand for the ion's multiplets.", "dipole_and_polarisability": "ωB97M-V without its VV10 term, in PySCF, with all electrons in x2c-TZVPPall and diffuse functions. The polarisability is the electronic part alone, from the dipole in small static fields."}, "checks_against_measurements": ["On 13 measured peak cross sections of main-group molecules (etchants, CO2 and halides of Si, Ga, Ge and Sn), BEB on Hartree–Fock's levels is off by a mean of 1.54 Å² (20.6%), and it misses the limits that were set beforehand (20% in values, 50% in their differences, and 85% of those with the right sign). Its mean signed error is -9.8%, and its largest is 3.71 Å². Its differences between related molecules are 38% off, and 10 of the 11 that are clearly not zero have the right sign. On those 13, BEB on G₀W₀'s levels is off by 22.7%, and misses the limits too. On 7 more (alcohols, oxides of nitrogen and C2H2), which are too few to judge, the two are off by 12.5% and 20.6%, or 16.1% and 19.5% with a rough value for SiMe4.", "The rates, and the cross sections away from the peak, aren't checked.", "On 240 measured photoelectron bands up to 20 eV, of 50 small closed-shell molecules with no metal (matched in order), G₀W₀ is off by a mean of 0.24 eV (1.6%) and at most 1.0 eV, which passes the limit of 3% that was set beforehand. On 58 measured first bands of closed shells, many with heavy atoms, G₀W₀ is off by a mean of 0.15 eV (1.3%) and at most 0.5 eV, which passes the limit of 3% that was set beforehand. Radicals' aren't checked.", "On 16 measured polarisabilities (of hydrides, halides, three metallocenes and OsO4), ωB97M-V is off by a mean of 0.31 Å³ (3.6%), which passes the limit of 6% that was set beforehand, as do its trends. It had no case like this one, so this counts as unchecked."], "vertical_ionisation_energy_eV": {"ωB97M-V": 8.58, "PBE0-D3(BJ)": 8.58, "r²SCAN-D4": 8.56, "B2GP-PLYP-D3(BJ)": 8.5, "CCSD(T)": 8.49}, "Hartree–Fock_orbitals_[binding_eV,kinetic_eV,electrons]": [[9.1, 16.9, 1, "moved to the ionisation energy"], [11.9, 22.6, 1], [12.5, 24.6, 1], [12.9, 23.4, 3], [13.5, 22.1, 1], [15.9, 40.9, 1], [16.3, 50.6, 1], [16.8, 79.4, 1], [17.3, 77.8, 3], [19.8, 45.6, 1], [20.9, 35.1, 1], [29.7, 14.1, 2], [41.9, 103.3, 2], [714.6, 1013.4, 2]], "BEB_cross_section_Å²": {"10 eV": 0.197, "12 eV": 0.465, "15 eV": 1.36, "20 eV": 3.12, "30 eV": 5.6, "50 eV": 7.53, "70 eV": 7.9, "100 eV": 7.64, "200 eV": 6.03, "500 eV": 3.54, "1000 eV": 2.15}, "its_peak": {"eV": 72, "Å²": 7.9}, "BEB_rate_coefficient_for_Maxwellian_electrons_m³_per_s": {"kT = 2 eV": {"value": 2.8e-16, "with_the_methods'_highest_and_lowest_ionisation_energies": [2.8e-16, 3e-16]}, "kT = 3 eV": {"value": 2e-15, "with_the_methods'_highest_and_lowest_ionisation_energies": [2e-15, 2e-15]}, "kT = 5 eV": {"value": 1.2e-14, "with_the_methods'_highest_and_lowest_ionisation_energies": [1.2e-14, 1.2e-14]}, "kT = 10 eV": {"value": 5.7e-14, "with_the_methods'_highest_and_lowest_ionisation_energies": [5.7e-14, 5.8e-14]}}, "on_G₀W₀'s_levels": {"G₀W₀_levels_[binding_eV,kinetic_eV,electrons,make-up]": [[8.7, 19.1, 1, "80% Sb 5p"], [11.7, 27.9, 1, "50% Cl 3p, 21% Sb 5s"], [12.0, 27.7, 1, "70% Cl 3p"], [12.1, 23.7, 1, "92% Cl 3p"], [12.3, 29.4, 2, "72% Cl 3p"], [12.6, 24.4, 1, "86% Cl 3p"], [14.7, 67.1, 1, "76% F 2p"], [14.7, 73.6, 2, "86% F 2p"], [15.0, 57.5, 2, "59% F 2p, 24% Cl 3p"], [15.0, 76.0, 1, "89% F 2p"], [18.2, 32.7, 1, "49% Sb 5s, 29% F 2p"], [18.8, 27.9, 1, "56% Sb 5s, 22% F 2p"], [25.3, 14.2, 2, "86% Cl 3s"], [35.8, 103.4, 2, "90% F 2s"], [673.1, 1012.9, 2, "100% F 1s", "DFT's"]], "BEB_cross_section_Å²": {"10 eV": 0.17, "12 eV": 0.43, "15 eV": 1.5, "20 eV": 3.53, "30 eV": 6.25, "50 eV": 8.34, "70 eV": 8.73, "100 eV": 8.43, "200 eV": 6.64, "500 eV": 3.89, "1000 eV": 2.36}, "its_peak": {"eV": 71, "Å²": 8.73}, "BEB_rate_coefficient_for_Maxwellian_electrons_m³_per_s": {"kT = 2 eV": 2.9e-16, "kT = 3 eV": 2.1e-15, "kT = 5 eV": 1.3e-14, "kT = 10 eV": 6.4e-14}, "agreement": "Its first level, at 8.66 eV, is 1% above ωB97M-V's vertical ionisation energy without its spin–orbit shift. Its peak is 10% above that on Hartree–Fock's levels, and its rate at kT = 3 eV is 8% above theirs."}, "in_ωB97M-V": {"dipole_moment_D": 2.86, "mean_polarisability_Å³": 8.07}, "atoms_in_ωB97X-D3(BJ)_Å": "Sb 0.000 0.000 0.000; F -0.481 -0.360 1.814; Cl 1.916 -1.305 -0.019", "run_times": ["ωB97X-D3(BJ) relaxations of a neutral species, with its vibrations, and its single points in four functionals and with spin–orbit coupling, and its ions at that structure, its Hartree–Fock orbitals and its dipole in small fields, in PySCF (3 atoms): 214 s on 4 vCPUs (Intel Xeon).", "ωB97X-D3(BJ) single points of a neutral and its cation, with the neutral's Hartree–Fock orbitals and G0W0 levels, in PySCF (3 atoms): 35 s on 4 vCPUs (AMD EPYC)."]}